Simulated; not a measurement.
{"formula": "Ba2Ce(CO3)3F", "space_group": "P2_1/m", "property": "refractive index and optical absorption", "method": {"name": "r²SCAN+U by independent particles, moved to HSE06's gap, without excitons, local fields, phonons or spin–orbit coupling", "program": "dft", "known_error": "We have no test on magnets, and in our tests on 54 other crystals with direct gaps over 1.2 eV, it missed the refractive index measured below the gap by 3% on average."}, "notes": ["Spin–orbit coupling, which is left out, splits a partly filled f shell, and may change the gap and this spectrum markedly.", "The onsets share the error of HSE06's gap. We have no test on such magnets, and in our tests on 44 magnetic insulators of 3d metals HSE06 missed the measured gap by 0.7 eV on average.", "Coordinates of k are in the reciprocal axes of the conventional cell.", "The remaining notes are on the crystal's structure and ground state.", "In our tests on UO₂, CeO₂ and CeF₃, the gap in r²SCAN+U was about 1 to 3 eV too narrow (against the measured gaps in Chen and Kaltsoyannis, J. Phys. Chem. C 126, 11426, 2022; Lukens et al., Chemical Science, 2023; and Itoh et al., Journal of Luminescence, 2009).", "r²SCAN+U can choose the wrong magnetic order, or give one to a crystal that really has none."], "caution": "The crystal's structure or ground state is in some doubt; see the notes after the results.", "values": {"refractive_index_at_long_wavelengths": 1.65, "electronic_permittivity": 2.73, "refractive_index_at_589_nm": 1.66, "refractive_index_at_589_nm_by_polarisation": {"at 41° from c": 1.58, "along b": 1.7, "at 28° from a": 1.71}, "birefringence_at_long_wavelengths": 0.132, "birefringence_at_589_nm": 0.136, "abbe_number": 80, "onset_of_direct_absorption_at_1_per_μm_eV": 6.71, "onset_above_band_gap_eV": 1.96, "onset_of_direct_absorption_at_10_per_μm_eV": 8.45, "direct_absorption_at_589_nm_per_μm": 0, "efficiency_of_an_ideal_solar_cell_0.5_μm_thick_by_direct_absorption_percent": 0.0}, "measured": ["Measured on Ba2Ce(CO3)3F (phase not stated): refractive index 1.724 (at 589 nm, middle principal value).", "Measured on Ba2Ce(CO3)3F (zhonghuacerite): refractive index 1.745 (at 589 nm, in the basal plane)."], "structure": {"cell": {"a": 6.635, "b": 5.103, "c": 13.108, "beta": 102.78}, "sites": [["Ba", "2e", 0.2152, 0.25, 0.4254], ["Ba", "2e", 0.2747, 0.25, 0.0841], ["Ce", "2e", 0.2267, 0.25, 0.7391], ["C", "2e", 0.6679, 0.25, 0.3709], ["C", "2e", 0.7463, 0.25, 0.0729], ["C", "2e", 0.7861, 0.25, 0.7735], ["O", "2e", 0.6103, 0.25, 0.7984], ["O", "2e", 0.8082, 0.25, 0.3159], ["O", "2e", 0.8658, 0.25, 0.0092], ["O", "4f", 0.1206, 0.5336, 0.237], ["O", "4f", 0.3212, 0.5315, 0.8976], ["O", "4f", 0.4017, 0.5302, 0.6049], ["F", "2e", 0.983, 0.25, 0.5718]], "relaxed_in": "r²SCAN+U (U = 1 eV on Ce)", "starting_structure": "a measured one from the Crystallography Open Database"}, "ground_state": {"method": "r²SCAN+U", "program": "dft", "energy_above_hull_meV_per_atom": 0, "magnetic_order": "ferromagnetic", "kind_of_order_is_decided_in_this_method": false}, "notes_on_the_results": {"notes": ["Every transition is moved up by 2.73 eV, which makes the least direct gap 4.75 eV, as in HSE06. That is also its band gap.", "The transition across r²SCAN+U's least direct gap, at the zone-boundary point k = (0.5, 0, 0), is forbidden or nearly so: its Kane energy 2|p|²/m is under 0.01 eV. No transition at that point up to 3.0 eV higher has a mean Kane energy of 1 eV.", "Direct absorption that is under 1 per μm, but can still matter in a thick piece, begins at the least direct gap of 4.75 eV.", "Some polarisation reaches 1 per μm at 6.61 eV, and at 6.92 eV all of them do, a spread of 0.32 eV. The first polarisation lies at 32° from c and the last at 47° from a, 88° apart. In between, the strongest absorption falls back to 1.4 per μm, at 6.70 eV.", "Up to 12 eV, the mean ε₂, smoothed, has a peak of 4.5 at 10.5 eV.", "The shift exceeds the gap that it corrects, so the strength of the absorption near the edge is uncertain. Where that absorption is strong, the index is uncertain too, even at long wavelengths. In a magnet one shift for all transitions is crude, and those within an ion's own shell, which colour many such crystals, are missing. Local fields, which are strong in a molecule or a molecular ion, would lower the index most along its bonds, and can halve the birefringence, though they hardly changed a carbonate's. r²SCAN+U misplaces the f levels of Ce, so the transitions from or to them are unreliable.", "The remaining notes are on the crystal's structure and ground state.", "The magnetic order is undecided, since the lowest states are too close to rank with confidence."]}, "run_times": {"this_property": ["HSE06 single point with band energies (32 atoms, 18 k-points, bands at 6 k-points, spin-polarised): 18 min on 16 vCPUs (AMD EPYC).", "r²SCAN+U single point with independent-particle optics, 2 runs (32 atoms, 100 k-points, spin-polarised): 2.7 min (1 k-point for the optics, 89 empty bands) and 54 min (138 empty bands) on 16 vCPUs (AMD EPYC).", "Together these used 20 vCPU-hours."]}}